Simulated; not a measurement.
{"formula": "CaIn6Sn5", "space_group": "Immm", "property": "Bader charges", "method": {"name": "r²SCAN, with Bader's analysis of the density", "program": "our DFT code", "known_error": "In our tests on over 100 crystals, our DFT code's and VASP's mean charges of an element differed by 0.01 e in the median, and by about 0.3 e at most, in perchlorates, where our DFT code's match a calculation with all the electrons."}, "notes": ["Sites are numbered by element in the order of the structure's list, and are given only where an element's atoms differ by 0.05 e or more.", "A Bader charge is not an oxidation state: in a salt it's usually smaller, and in an alloy it also counts how the atoms share the space.", "Our own script averages the atoms' charges, and gives any maximum of the density on a bond between two like atoms of a non-metal or metalloid to those atoms.", "Electrons between the atoms, as in an electride, count as an atom's unless the density has a maximum there.", "The values leave out spin–orbit coupling.", "The remaining notes are on the crystal's structure and ground state.", "r²SCAN puts grey tin, the reference for Sn, about 0.1 eV per atom too far below white tin, the metal (against the real difference in Mehl et al., arXiv:2010.07168). So a metal's formation energy can be about 0.1 eV too high for each Sn atom, as our fit to measured intermetallics also finds, with a wide scatter. That changes its energy above the hull only where elemental Sn is a competing phase."], "structure": {"cell": {"a": 4.405, "b": 10.051, "c": 14.544}, "sites": [["Ca", "2a", 0, 0, 0], ["In", "4h", 0, 0.2403, 0.5], ["In", "8l", 0, 0.2432, 0.1682], ["Sn", "2d", 0.5, 0, 0.5], ["Sn", "4i", 0, 0, 0.3413], ["Sn", "4j", 0.5, 0, 0.1814]], "relaxed_in": "r²SCAN", "starting_structure": "a calculated one from the Alexandria database"}, "values": {"mean_charges_e": {"Ca": 1.35, "In": -0.05, "Sn": -0.21}, "charges_of_unlike_sites_e": {"In1": -0.12, "In2": -0.01, "Sn1": -0.14, "Sn2": -0.1, "Sn3": -0.36}, "mean_basin_volumes_Å3": {"Ca": 15.6, "In": 27.0, "Sn": 28.9}}, "ground_state": {"method": "r²SCAN", "program": "our DFT code", "energy_above_hull_meV_per_atom": 109, "magnetic_order": "none"}, "run_times": {"this_property": ["Our DFT code, r²SCAN single point with Bader charges (12 atoms, 288 k-points): 17 s on 16 vCPUs (AMD EPYC)."]}}